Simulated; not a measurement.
{"formula": "Li4TlSbO6", "space_group": "C2/m", "property": "refractive index and optical absorption", "method": {"name": "r²SCAN by independent particles, moved to HSE06's gap, without excitons, local fields, phonons or spin–orbit coupling", "program": "dft", "known_error": "In our tests on 54 crystals with direct gaps over 1.2 eV, it missed the refractive index measured below the gap by 3% on average, while Abbe numbers were about a quarter too high, and absorption near the edge was often only half the measured."}, "notes": ["If p, d or f levels of Tl and Sb form a band edge, spin–orbit coupling mixes them, which can brighten a weak or forbidden transition, though not one that parity forbids, and can shrink the spread between polarisations.", "The onsets share the error of HSE06's gap. In our tests on 31 oxides and halides of Zn, Cd, Ga, In, Ge, Sn or Sb, HSE06's gap was nearly always narrower than the measured one, by 0.55 eV on average.", "The remaining notes are on the crystal's structure and ground state.", "The gap in r²SCAN is typically 20 to 30% too narrow, by our tests."], "values": {"refractive_index_at_long_wavelengths": 1.96, "electronic_permittivity": 3.83, "refractive_index_at_589_nm": 2.01, "refractive_index_at_589_nm_by_polarisation": {"along b": 1.97, "at 31° from c": 2.0, "at 48° from a": 2.05}, "birefringence_at_long_wavelengths": 0.077, "birefringence_at_589_nm": 0.081, "abbe_number": 23, "onset_of_direct_absorption_at_1_per_μm_eV": 3.57, "onset_above_band_gap_eV": 0.76, "onset_of_direct_absorption_at_10_per_μm_eV": 4.28, "direct_absorption_at_589_nm_per_μm": 0, "efficiency_of_an_ideal_solar_cell_0.5_μm_thick_by_direct_absorption_percent": 0.9}, "structure": {"cell": {"a": 5.308, "b": 9.141, "c": 5.262, "beta": 107.08}, "sites": [["Li", "4g", 0, 0.3401, 0], ["Li", "4h", 0, 0.1709, 0.5], ["Tl", "2a", 0, 0, 0], ["Sb", "2d", 0, 0.5, 0.5], ["O", "4i", 0.2664, 0, 0.7307], ["O", "8j", 0.2211, 0.3441, 0.7315]], "relaxed_in": "r²SCAN", "starting_structure": "a calculated one, made by putting other elements into a structure from the Materials Project or the Crystallography Open Database and relaxing it with the learned potential PET-OMat"}, "ground_state": {"method": "r²SCAN", "program": "dft", "energy_above_hull_meV_per_atom": 20, "magnetic_order": "none"}, "notes_on_the_results": {"notes": ["Every transition is moved up by 0.92 eV, which makes the least direct gap 3.15 eV, as in HSE06. The band gap in HSE06 is 2.81 eV, and without phonons nothing is absorbed between the two.", "The transition across r²SCAN's least direct gap, at Γ, is forbidden or nearly so: its Kane energy 2|p|²/m is under 0.01 eV. The first transition at that point whose mean Kane energy is 1 eV or more lies 0.43 eV higher.", "Direct absorption that is under 1 per μm, but can still matter in a thick piece, begins at the least direct gap of 3.15 eV.", "Some polarisation reaches 1 per μm at 3.51 eV, and at 3.77 eV all of them do, a spread of 0.26 eV. The first polarisation lies at 49° from c and the last at 32° from c, 82° apart.", "Up to 10 eV, the mean ε₂, smoothed by 0.1 eV, has peaks of 2.1 at 5.3 eV, 3.5 at 6.6 eV, 3.1 at 7.6 eV and 3.5 at 9.6 eV.", "Sunlight (AM1.5G) offers 3.0 mA/cm² above the band gap of 2.81 eV, of which a film 500 nm thick on a mirror, with no reflection at its front, absorbs 0.4 by direct transitions. With only the radiative loss of a perfect absorber with that gap, a film's efficiency would be 0.9%. With so indirect a gap a real film also absorbs with a phonon's help, as silicon does, and could be far more efficient."]}, "run_times": {"this_property": ["HSE06 single point with band energies (12 atoms, 80 k-points, bands at 1 k-point): 14 s on 16 vCPUs (Intel Xeon).", "r²SCAN single point with independent-particle optics (12 atoms, 135 k-points, 69 bands, k·p interpolation between the k-points): 48 s on 4 vCPUs (Intel Xeon).", "r²SCAN single point with independent-particle optics (12 atoms, 135 k-points, 1 k-point for the optics, 17 empty bands): 18 s on 4 vCPUs (Intel Xeon).", "Together these used 8.1 vCPU-minutes."]}}